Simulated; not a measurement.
{"formula": "La8Bi3SbTe4", "space_group": "R-3m", "property": "plasma frequency and Fermi velocity", "method": {"name": "r²SCAN+rVV10", "program": "The DFT code and BoltzTraP2 26.3.1", "known_error": "In our tests on 28 metals, its plasma frequencies missed the measured ones by 13% in the median and were mostly too high, most of all in the magnets Fe and FeSn, at 1.7 and 2.6 times the measured."}, "notes": ["BoltzTraP2 interpolated the bands from 5761 irreducible k-points. The sums over the Fermi surface are at 300 K, without spin–orbit coupling. The plasma frequency is Drude's, unscreened. All electrons are taken to have one mean free path λ, which isn't calculated. Correlations that make electrons heavier are left out."], "structure": {"cell": {"a": 9.26, "c": 22.544}, "sites": [["La", "6c", 0, 0, 0.2494], ["La", "18h", 0.165, 0.835, 0.582], ["Bi", "9d", 0.5, 0, 0.5], ["Sb", "3b", 0, 0, 0.5], ["Te", "3a", 0, 0, 0], ["Te", "9e", 0.5, 0, 0]], "relaxed_in": "r²SCAN+rVV10", "starting_structure": "a calculated one from the Alexandria database"}, "values": {"plasma_frequency_eV": 3.56, "rms_fermi_velocity_1e5_m_per_s": 6.14, "resistivity_times_mean_free_path_1e-16_ohm_m2": 24.8, "lowest_plasma_frequency_eV": 3.49, "highest_plasma_frequency_eV": 3.68, "resistivity_times_mean_free_path_along_best_axis_1e-16_ohm_m2": 23.4, "resistivity_times_mean_free_path_along_worst_axis_1e-16_ohm_m2": 25.5}, "ground_state": {"method": "r²SCAN+rVV10", "program": "dft", "energy_above_hull_meV_per_atom": 3, "magnetic_order": "none"}, "notes_on_the_results": {"notes": ["The plasma frequency is 3.49 eV in the ab plane and 3.68 along c, with a root mean square of 3.56. On their own k-mesh, these sums have 0.45 states per eV and atom at the Fermi level.", "The resistivity times λ is 25.5 × 10⁻¹⁶ Ω m² in the ab plane and 23.4 along c, with a harmonic mean of 24.8."]}, "run_times": {"this_property": ["r²SCAN+rVV10 single point with band energies, 18 runs (16 atoms, 108 k-points): from 18 s (bands at 19 k-points) to 3.3 min (bands at 1,153 k-points) on 16 vCPUs (AMD EPYC), summing to 33 min.", "BoltzTraP2, band interpolation and Boltzmann transport, 6 runs (16 atoms): from 2 s (6 bands, 19 irreducible k-points) to 22 s (7 bands, 2,045 irreducible k-points) on 4 vCPUs (Intel Xeon), summing to 38 s.", "BoltzTraP2, band interpolation and Boltzmann transport (16 atoms, 7 bands, 5,761 irreducible k-points): 3.0 min on 32 vCPUs (AMD EPYC).", "Together these used 10 vCPU-hours."]}}